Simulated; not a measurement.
{"formula": "Nb2V3Ru", "space_group": "R-3m", "property": "Mössbauer parameters", "of": {"nucleus": "99Ru"}, "method": {"name": "r²SCAN", "program": "dft", "known_error": "In our tests its isomer shifts missed 11 measured ones by 0.06 mm/s on average, of a range of 1.9."}, "notes": ["The parameters are for atoms at rest. Velocities are for the γ ray of 89.4 keV. The coupling is eQVzz, for the excited level's tabulated quadrupole moment Q of +231 mb (Stone, IAEA, INDC(NDS)-0833, 2021).", "The isomer shift is against Ru metal, from the density at the nucleus by a straight line that is fitted to the measured shifts of 11 sites. Four of those are complex ions, which we calculated in salts of our own choice. We haven't compared this nucleus's calculated couplings with measured ones."], "structure": {"cell": {"a": 5.077, "c": 12.23}, "sites": [["Nb", "6c", 0, 0, 0.3742], ["V", "9d", 0.5, 0, 0.5], ["Ru", "3a", 0, 0, 0]], "relaxed_in": "r²SCAN", "starting_structure": "a guess, made by putting other elements into another crystal's structure, and relaxing or resizing it with learned potentials"}, "values": {"sites": {"Ru": {"isomer_shift_mm_per_s": 0.38, "quadrupole_coupling_mm_per_s": 0.13, "Vzz_1e21_V_per_m2": 1.65, "asymmetry": 0, "Vzz_axis": "along c"}}}, "ground_state": {"method": "r²SCAN", "program": "dft", "energy_above_hull_meV_per_atom": 0, "magnetic_order": "none"}, "notes_on_the_results": {"notes": ["By Löwdin's projections, Ru's d orbitals hold 7.30 electrons, and dxy + dx²−y² − (dxz + dyz)/2 − dz² is −0.09, with z along the axis of Vzz. These counts move charge from anions to cations, so they compare only between sites with like neighbours, and to about 0.03 electron. A positive imbalance makes Vzz more positive, but uneven p orbitals, which aren't counted, often outweigh it."]}, "run_times": {"this_property": ["r²SCAN single point with electric field gradients (6 atoms, 16×16×16 k-mesh): 10 s on 16 vCPUs (AMD EPYC).", "r²SCAN single point with electric field gradients (6 atoms, 13×13×13 k-mesh): 24 s on 4 vCPUs (AMD EPYC).", "r²SCAN single point (6 atoms, 1,024 k-points): 14 s on 4 vCPUs (AMD EPYC).", "Together these used 5.2 vCPU-minutes."]}}